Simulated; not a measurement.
{"formula": "CaSnN2", "space_group": "R-3m", "property": "spin–orbit splittings at the band edges", "method": {"name": "r²SCAN with spin–orbit coupling", "program": "dft", "known_error": "In our tests on 11 semiconductors with no atom heavier than tellurium, r²SCAN's split-off energies were typically 5% under the measured ones (in Carrier and Wei, arXiv:cond-mat/0403409), while its gaps are usually too narrow, and its spin splittings have had only one test against measurement (Sakano et al., arXiv:1205.3005)."}, "notes": ["The bands, and so the gap, were made self-consistent with spin–orbit coupling, with no atom moved.", "The crystal has an inversion, which with time reversal keeps every level twofold, so no band's spins are split.", "The remaining notes are on the crystal's structure and ground state.", "The gap in r²SCAN is typically 20 to 30% too narrow, by our tests."], "structure": {"cell": {"a": 3.308, "c": 16.536}, "sites": [["Ca", "3a", 0, 0, 0], ["Sn", "3b", 0, 0, 0.5], ["N", "6c", 0, 0, 0.2393]], "relaxed_in": "r²SCAN", "starting_structure": "a calculated one from the Alexandria database"}, "values": {"r²SCAN_gap_without_the_coupling_eV": 2.16, "r²SCAN_gap_with_the_coupling_eV": 2.16, "valence_top_at": "Γ", "conduction_bottom_at": "Γ", "valence_spin_splitting_meV": 0, "valence_spin_splitting_coefficient_α_eV_Å": 0, "conduction_spin_splitting_meV": 0, "conduction_spin_splitting_coefficient_α_eV_Å": 0}, "measured": ["Measured: band gap 2.3 eV (UV-vis diffuse reflectance)."], "ground_state": {"method": "r²SCAN", "program": "dft", "energy_above_hull_meV_per_atom": 0, "magnetic_order": "none"}, "notes_on_the_results": {"notes": ["Without the coupling, neither edge is a threefold level that lies clear of the other bands, so no split-off energy is given."]}, "run_times": {"this_property": ["r²SCAN+SOC single point with band energies (4 atoms, 196 k-points, with a search for the band edges over many further k-points): 11 s on 4 vCPUs (AMD EPYC)."]}}